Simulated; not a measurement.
{"formula": "Sr3Ca5", "space_group": "R-3m", "property": "Bader charges", "method": {"name": "r²SCAN, with Bader's analysis of the density", "program": "our DFT code", "known_error": "In our tests on over 100 crystals, our DFT code's and VASP's mean charges of an element differed by 0.01 e in the median, and by about 0.3 e at most, in perchlorates, where our DFT code's match a calculation with all the electrons."}, "notes": ["Sites are numbered by element in the order of the structure's list, and are given only where an element's atoms differ by 0.05 e or more.", "A Bader charge is not an oxidation state: in a salt it's usually smaller, and in an alloy it also counts how the atoms share the space.", "Our own script averages the atoms' charges, and gives any maximum of the density on a bond between two like atoms of a non-metal or metalloid to those atoms."], "caution": "Some of these results are doubtful; see the notes after them.", "structure": {"cell": {"a": 4.083, "c": 79.903}, "sites": [["Sr", "3a", 0, 0, 0], ["Sr", "6c", 0, 0, 0.3784], ["Ca", "3b", 0, 0, 0.5], ["Ca", "6c", 0, 0, 0.1272], ["Ca", "6c", 0, 0, 0.2458]], "relaxed_in": "r²SCAN", "starting_structure": "a calculated one from the Alexandria database"}, "values": {"mean_charges_e": null}, "ground_state": {"method": "r²SCAN", "program": "our DFT code", "energy_above_hull_meV_per_atom": 20, "magnetic_order": "ferromagnetic", "kind_of_order_is_decided_in_this_method": false}, "notes_on_the_results": {"notes": ["A run for this analysis departs from the ground state's: a moment differs by 0.81 μB. So one of the two isn't converged, or they are in different states. For that reason its figures, which follow, don't count as the crystal's values.", "Bader charges, in e, as each element's mean: Sr +0.17 and Ca −0.10.", "Where an element's atoms differ, their charges by site are: Sr1 −0.03, Sr2 +0.28, Ca1 −0.06, Ca2 −0.08 and Ca3 −0.15.", "The atoms' regions have mean volumes, in Å³, of: Sr 48.1 and Ca 48.1.", "The remaining notes are on the crystal's structure and ground state.", "The magnetic order is undecided, since no order with opposed spins was tried. DFT often gives a metal weak moments that the real one lacks, so this one's may not be real."]}, "run_times": {"this_property": ["Our DFT code, r²SCAN single point with Bader charges, 2 runs (8 atoms, 289 k-points, spin-polarised): 47 s to 2.2 min each on 16 vCPUs."]}}